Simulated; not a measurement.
{"conductor": "Rh (fcc)", "boundary": "Σ5 (310)[001] symmetric tilt boundary", "disorientation_deg": 36.9, "guest": "Ru", "series": ["The resistance that guests add to the Σ5 (310)[001] symmetric tilt boundary of Rh (fcc)", "The resistance that Ru adds to conductors' grain boundaries"], "method": "Landauer transmission at zero bias between two semi-infinite perfect crystals, from plane-wave PAW DFT in our DFT code, in r²SCAN, PBEsol and LAK (the meta-GGA of Lebeda, Aschebrock and Kümmel), all on one structure. The junction's potential comes from a slab of 80 atoms, with about 15 Å or more of each crystal, k-points that span 38 Å or more, a Gaussian smearing of 0.1 eV and no search for lower electronic states. Each crystal's potential comes from a bulk run of its own. The plane waves fade out smoothly around 450 eV in r²SCAN, 360 eV in PBEsol and 570 eV in LAK. The conductance per area, G, is averaged over the electrons' energies at 300 K, with the atoms at rest, and is summed over 894 inequivalent k-points in r²SCAN, which the program refined. With G₁ and G₂ the perfect crystals' ballistic conductances, the specific resistance is 1/G − (1/G₁ + 1/G₂)/2, a formula that takes the arriving electrons' directions to be randomised. 1 fΩ m² is 10⁻¹⁵ Ω m². Those sizes and methods are of the cell with 4.38 guests per nm². The clean boundary has the same cutoffs, in its own repeat.", "structure_found_by": "The clean boundary is flat, ordered and at 0 K. 3,467 trials on interatomic potentials, ranked by the learned potential PET-MAD, proposed its forms. r²SCAN relaxed the best in a periodic bicrystal, whose boundaries are about 12 Å apart, and this is the lowest that ended soundly, or the simplest that ties with it. It was then set between two perfect crystals at r²SCAN's lattice, which were held at the offset of that bicrystal's grains, and r²SCAN relaxed the 18 Å between them again, in a slab with about 7 Å or more of each. At 1.09 guests per nm², a learned potential proposed the guest's sites, r²SCAN relaxed 6 of them, and the lowest sound one was taken. Each denser cell starts from that site in a smaller repeat, with no new search, so it needn't be the lowest form at its coverage, and whether it would form wasn't calculated. Every cell was relaxed as a bicrystal with guests at one of its two boundaries, whose grains could part and slide, and then between perfect crystals as the clean one was. The guests are an ordered array, and not a random one. The dilute guest had no moment over 0.1 μB, so no cell has spin.", "tests": "On 15 ordered grain boundaries in 11 conductors, 25 Å of each crystal in the slab changed the resistance by at most 0.5%. Relaxing a region about 10 Å thicker around each of those boundaries changed its resistance by at most 2%. As a second code, SIESTA with TBtrans repeated 200 of our smaller ordered boundaries in PBEsol, on the same structures and by the same formula. Of those, 95 had a guest, and 183 were drawn at random. It gave no result on 2 more. Our DFT code's whole resistance differed from SIESTA's by a median 1.3%, and by at most 20%. In seven null tests, in which the guest was the host's own atom in a shaken supercell, the resistance came within 1.5% of the clean boundary's, and our margin for a real change is twice that. Without the refined run, what the guests add in the main method moved by a median 0.2% of the clean boundary's resistance, and by at most 3%, in 51 cells of 19 cases. A null test at copper's coherent twin was then 3.6% off, so without that run the margin is 7% at a boundary that reflects under a tenth.", "lab_check": "We found no usable measurement of what a known amount of an impurity adds to a boundary's resistance. On elemental metals' clean boundaries this method missed its lab check, as in earlier studies, since real polycrystals resisted up to several times as much.", "the_dilute_site": {"about": "In r²SCAN, PBEsol and RPBE, on r²SCAN's structures, scaled to each method's lattice, at a fixed length and at 0 K. A negative energy favours the boundary over the guest's lowest site in the bulk. In 20 tests, twice the area moved such an energy by about 0.04 eV on average (3 to 6% of the mean size), and by 0.2 eV at most. The lab check above isn't of these energies.", "sort": "in place of Rh", "distance_from_the_boundary's_plane_A": 3.47, "segregation_energy_eV": {"r²SCAN": -0.09, "PBEsol": -0.09, "RPBE": -0.08}}, "by_coverage": [{"guests_per_nm2": 1.09, "guests'_spacing_along_their_rows_and_between_those_A": [9.7, 9.5], "doubts": ["Some of these results are doubtful; see the notes after them."], "results": {"r²SCAN": {"specific_resistance_fOhm_m2": 0.534, "conductance_per_fOhm_m2": 1.045, "perfect_crystal's_ballistic_conductance_per_fOhm_m2": 2.36, "percent_of_channels_reflected": 55.8, "program's_estimate_of_the_k_sum's_error_in_the_conductance_percent": 0.8}, "PBEsol": {"specific_resistance_fOhm_m2": 0.552, "conductance_per_fOhm_m2": 1.023, "perfect_crystal's_ballistic_conductance_per_fOhm_m2": 2.35, "percent_of_channels_reflected": 56.5, "program's_estimate_of_the_k_sum's_error_in_the_conductance_percent": 0.8}, "LAK": {"specific_resistance_fOhm_m2": 0.515, "conductance_per_fOhm_m2": 1.07, "perfect_crystal's_ballistic_conductance_per_fOhm_m2": 2.38, "percent_of_channels_reflected": 55.0, "program's_estimate_of_the_k_sum's_error_in_the_conductance_percent": 0.8}}, "clean_boundary's_specific_resistance_fOhm_m2": {"r²SCAN": 0.525, "PBEsol": 0.543, "LAK": 0.502}, "added_resistance_fOhm_m2": {"r²SCAN": 0.009, "PBEsol": 0.009, "LAK": 0.012}, "added_as_percent_of_the_clean": {"r²SCAN": 2, "PBEsol": 2, "LAK": 2}, "agreement": "The change is within our margin of 3% in every method.", "in_r²SCAN": {"guest's_neighbours_within_1.25_times_its_shortest_bonds_A": {"Rh": [2.61, 2.61, 2.66, 2.67, 2.68, 2.68, 2.68, 2.68, 2.68, 2.68, 2.69, 2.71]}, "widening_over_the_clean_boundary_A": 0.0, "grains'_slide_from_the_start_A": 0.03, "largest_change_in_a_distance_under_3.5_A_from_the_start_A": 0.02, "guest's_Bader_charge_e": 0.27}, "notes_on_the_results": {"doubts": ["In r²SCAN and PBEsol and LAK this cell or the clean one lacks the second, refined self-consistent run, so their difference is less sure.", "In the transmission's longer slab r²SCAN leaves a force of 0.11 eV/Å on a relaxed atom."]}}, {"guests_per_nm2": 4.38, "guests'_spacing_along_their_rows_and_between_those_A": [3.8, 6.0], "doubts": ["Some of these results are doubtful; see the notes after them."], "results": {"r²SCAN": {"specific_resistance_fOhm_m2": 0.572, "conductance_per_fOhm_m2": 1.005, "perfect_crystal's_ballistic_conductance_per_fOhm_m2": 2.36, "percent_of_channels_reflected": 57.5, "program's_estimate_of_the_k_sum's_error_in_the_conductance_percent": 0.8}, "PBEsol": {"specific_resistance_fOhm_m2": 0.591, "conductance_per_fOhm_m2": 0.9837, "perfect_crystal's_ballistic_conductance_per_fOhm_m2": 2.35, "percent_of_channels_reflected": 58.1, "program's_estimate_of_the_k_sum's_error_in_the_conductance_percent": 0.8}, "LAK": {"specific_resistance_fOhm_m2": 0.549, "conductance_per_fOhm_m2": 1.033, "perfect_crystal's_ballistic_conductance_per_fOhm_m2": 2.38, "percent_of_channels_reflected": 56.7, "program's_estimate_of_the_k_sum's_error_in_the_conductance_percent": 0.9}}, "clean_boundary's_specific_resistance_fOhm_m2": {"r²SCAN": 0.525, "PBEsol": 0.543, "LAK": 0.502}, "added_resistance_fOhm_m2": {"r²SCAN": 0.047, "PBEsol": 0.047, "LAK": 0.047}, "added_as_percent_of_the_clean": {"r²SCAN": 9, "PBEsol": 9, "LAK": 9}, "agreement": "All 3 methods with a value have it raise the resistance, by 9%.", "in_r²SCAN": {"guest's_neighbours_within_1.25_times_its_shortest_bonds_A": {"Rh": [2.62, 2.62, 2.67, 2.67, 2.68, 2.68, 2.68, 2.68, 2.68, 2.68, 2.68, 2.7]}, "widening_over_the_clean_boundary_A": 0.0, "grains'_slide_from_the_start_A": 0.13, "largest_change_in_a_distance_under_3.5_A_from_the_start_A": 0.15, "guest's_Bader_charge_e": 0.27}, "notes_on_the_results": {"doubts": ["In r²SCAN and PBEsol and LAK this cell or the clean one lacks the second, refined self-consistent run, so their difference is less sure.", "In the transmission's longer slab r²SCAN leaves a force of 0.12 eV/Å on a relaxed atom."]}}], "the_boundary": {"about": "In r²SCAN, for the clean boundary in the periodic bicrystal. A bond joins atoms within 3.24 Å. An atom is disturbed if its neighbours lie, as a root mean square, over a tenth of the shortest bond from their places in either grain.", "lattice_constants_A": [3.801, 3.801, 3.801], "energy_J_m2": 1.458, "excess_volume_A3_per_A2": 0.35, "repeat's_area_A2": 22.8, "the_boundary's_plane_is": "a glide plane", "disturbed_atoms_per_nm2": 35.0, "net_bonds_missing_per_nm2": 26.3, "shortest_distances_A": {"bicrystal": {"Rh–Rh": 2.45}, "bulk": {"Rh–Rh": 2.69}}}, "structure_at_4.38_guests_per_nm2": {"guest's_place_among_the_atoms_between_counted_from_0": 9, "repeat_in_the_plane_A": [[3.8006, 0.0, 0.0], [0.0, 6.0093, 0.0]], "lower_crystal": {"fills_the_heights_below_A": 2.591, "vectors_A": [[-3.8006, 0.0, 0.0], [0.0, -6.0093, 0.0], [1.9003, -1.8028, 0.6009]], "atoms_A": [["Rh", -0.002, 4.522, 5.896]]}, "atoms_between_A": [["Rh", 1.899, 1.511, 2.898], ["Rh", -0.002, 5.718, 3.489], ["Rh", 1.899, 3.914, 4.1], ["Rh", -0.002, 2.097, 4.68], ["Rh", 1.899, 0.309, 5.296], ["Rh", -0.002, 4.488, 5.907], ["Rh", 1.899, 2.713, 6.524], ["Rh", -0.002, 0.922, 7.097], ["Rh", 1.899, 5.103, 7.678], ["Ru", -0.002, 3.317, 8.31], ["Rh", 1.899, 1.521, 8.9], ["Rh", -0.002, 5.697, 9.51], ["Rh", 1.899, 3.905, 10.015], ["Rh", -0.002, 2.14, 10.738], ["Rh", 1.899, 0.227, 11.185], ["Rh", 1.899, 3.101, 12.363], ["Rh", -0.002, 5.008, 12.722], ["Rh", 1.899, 0.781, 13.553], ["Rh", -0.002, 2.588, 14.044], ["Rh", 1.899, 4.387, 14.62], ["Rh", -0.002, 0.191, 15.256], ["Rh", 1.899, 1.998, 15.884], ["Rh", -0.002, 3.792, 16.454], ["Rh", 1.899, 5.591, 17.042], ["Rh", -0.002, 1.381, 17.664], ["Rh", 1.899, 3.198, 18.264], ["Rh", -0.002, 4.989, 18.858], ["Rh", 1.899, 0.789, 19.459], ["Rh", -0.002, 2.591, 20.061], ["Rh", 1.899, 4.395, 20.656]], "upper_crystal": {"fills_the_heights_above_A": 20.962, "vectors_A": [[3.8006, 0.0, 0.0], [0.0, 6.0093, 0.0], [-1.9003, 1.8028, 0.6009]], "atoms_A": [["Rh", -0.002, 1.393, 17.657]]}}, "run_times": ["r²SCAN relaxation between two leads, in our DFT code (54 atoms): 8 s on one H200.", "r²SCAN relaxation of a bicrystal and its third vector, in our DFT code, 2 runs (152 atoms): 262 to 735 s each on 32 vCPUs (Intel Xeon).", "r²SCAN relaxation between two leads, in our DFT code (216 atoms): 34 s on one H100.", "r²SCAN transmission in our DFT code, 2 runs (80 to 320 atoms): 40 to 304 s each on one H100.", "PBEsol transmission in our DFT code (320 atoms): 368 s on one H100.", "LAK transmission in our DFT code, 2 runs (80 to 320 atoms): 40 to 261 s each on one H100.", "PBEsol transmission in our DFT code, 2 runs (80 atoms): 312 to 843 s each on 32 vCPUs (AMD EPYC, Intel Xeon).", "r²SCAN relaxation of a bicrystal and its third vector, in our DFT code, 2 runs (38 atoms): 18 to 97 s each on 16 vCPUs (AMD EPYC, Intel Xeon).", "r²SCAN relaxation between two leads, in our DFT code (54 atoms): 48 s on 32 vCPUs (AMD EPYC).", "r²SCAN transmission in our DFT code (80 atoms): 2,153 s on 32 vCPUs (Intel Xeon).", "LAK transmission in our DFT code (80 atoms): 490 s on 32 vCPUs (AMD EPYC)."]}